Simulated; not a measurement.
{"formula": "La8As3SeS4", "space_group": "R-3m", "property": "electric field gradients and quadrupole couplings", "method": {"name": "r²SCAN+rVV10", "program": "dft", "known_error": "In our tests on 74 crystals, 83 quadrupole couplings of various elements lay typically 10% from the measured ones, and within 25% four times in five, though small ones can be far off."}, "notes": ["The gradients are for atoms at rest. Vzz is the tensor's principal value of largest size. A coupling is the size of eQVzz/h, for the isotope's tabulated quadrupole moment Q (Stone, IAEA, INDC(NDS)-0833, 2021). A site's number counts its element's sites in the structure's order."], "caution": "Some of these results are doubtful; see the notes after them.", "values": {"sites": {"La1": {"Vzz_1e21_V_per_m2": 0.91, "asymmetry": 0.0, "isotope": "139La", "quadrupole_coupling_size_MHz": 4.52, "highest_NQR_line_MHz": 0.968}, "La2": {"Vzz_1e21_V_per_m2": 3.36, "asymmetry": 0.29, "isotope": "139La", "quadrupole_coupling_size_MHz": 16.7, "highest_NQR_line_MHz": 3.55}, "As": {"Vzz_1e21_V_per_m2": -0.93, "asymmetry": 0.46, "Vzz_axis": "at right angles to c", "isotope": "75As", "quadrupole_coupling_size_MHz": 7.0, "highest_NQR_line_MHz": 3.63}, "Se": {"Vzz_1e21_V_per_m2": 1.54, "asymmetry": 0.0}, "S1": {"Vzz_1e21_V_per_m2": -0.7, "asymmetry": 0.0, "isotope": "33S", "quadrupole_coupling_size_MHz": 1.18, "highest_NQR_line_MHz": 0.588}, "S2": {"Vzz_1e21_V_per_m2": -0.71, "asymmetry": 0.42, "isotope": "33S", "quadrupole_coupling_size_MHz": 1.19, "highest_NQR_line_MHz": 0.614}}}, "structure": {"cell": {"a": 8.524, "c": 20.716}, "sites": [["La", "6c", 0, 0, 0.2512], ["La", "18h", 0.1645, 0.8355, 0.0812], ["As", "9d", 0.5, 0, 0.5], ["Se", "3b", 0, 0, 0.5], ["S", "3a", 0, 0, 0], ["S", "9e", 0.5, 0, 0]], "relaxed_in": "r²SCAN+rVV10", "starting_structure": "a calculated one from the Alexandria database"}, "ground_state": {"method": "r²SCAN+rVV10", "program": "dft", "energy_above_hull_meV_per_atom": 4, "magnetic_order": "none"}, "notes_on_the_results": {"notes": ["By Löwdin's projections, As's p orbital along the axis of Vzz holds 1.31 electrons, and the two across it 1.31 each on average. These counts move charge from anions to cations, so they compare only between sites with like neighbours, and to about 0.03 electron. In our tests an imbalance of under 0.2 electron followed the gradient poorly.", "At La1, La2, Se, S1 and S2, a coarser mesh of k-points may change the gradient by up to a quarter, or by 0.04 × 10²¹ V/m² where it is small."]}, "run_times": {"this_property": ["r²SCAN+rVV10 single point with electric field gradients, 2 runs (16 atoms): 14 s (6×6×6 k-mesh) and 18 s (432 k-points) on 16 vCPUs (AMD EPYC).", "r²SCAN+rVV10 single point (16 atoms, 8×8×8 k-mesh): 34 s on 16 vCPUs (AMD EPYC).", "Together these used 18 vCPU-minutes."]}}